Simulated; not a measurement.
{"formula": "W2MoAl", "space_group": "Ama2", "property": "relaxed structure and formation energy", "method": {"name": "r²SCAN", "program": "our DFT code", "known_error": "On alloys and other crystals with few anions or none in our tests, it missed measured formation enthalpies by 0.05 eV per atom and volumes by 1.5% on average. Its competing phases and elements may have used any of our builds. Put on one zero, their energies agreed within 0.13 meV per atom in nine of ten, but about one magnetic run in fifty ended in another state."}, "notes": ["A learned potential took the relaxation's first steps, and DFT finished it. No distortion of lower symmetry was looked for, except any that an order of spins or orbitals brings, so the crystal may be unstable against one.", "The values with spin–orbit coupling rest on a further run, with no atom moved. All the others leave it out. In our tests on six compounds, our DFT code and VASP differed by 0.01 eV per atom on average in the coupling's effect on the formation energy.", "The hull is built from a list of measured and predicted phases of these elements, in the same method. Most of those were relaxed by a learned potential and then loosely by DFT, which in a few left the potential's cell as it was.", "In our tests the cohesive energies of 22 transition metals missed by 0.4 eV per atom on average, and a compound carries its elements' errors in proportion.", "The states at the Fermi level are averaged over about 0.1 eV.", "A label such as W1 counts that element's sites, in the structure's order.", "The formation energy is relative to bcc W, bcc Mo and fcc Al.", "Our list of phases has no other structure of this formula, so none was compared."], "structure": {"cell": {"a": 4.984, "b": 7.004, "c": 7.004}, "sites": [["W", "4a", 0, 0, 0], ["W", "4b", 0.25, 0.1242, 0.373], ["Mo", "4b", 0.25, 0.3746, 0.1228], ["Al", "4b", 0.25, 0.2484, 0.7487]], "relaxed_in": "r²SCAN", "before_relaxation": {"source": "a calculated one from the Open Quantum Materials Database", "space_group": "Ama2", "cell": {"a": 5.017, "b": 7.046, "c": 7.047}, "sites": [["W", "4a", 0, 0, 0], ["W", "4b", 0.25, 0.1248, 0.374], ["Mo", "4b", 0.25, 0.3747, 0.1241], ["Al", "4b", 0.25, 0.2496, 0.7494]]}}, "values": {"formation_energy_eV_per_atom": -0.141, "energy_above_hull_meV_per_atom": 17, "cohesive_energy_eV_per_atom": 6.43, "band_gap_eV": 0.0, "states_at_fermi_level_per_eV_per_atom": 0.43, "unenhanced_sommerfeld_coefficient_mJ_per_K2_per_mol_of_atoms": 1.01, "density_g_per_cm3": 13.33, "volume_Å3_per_atom": 15.28, "magnetic_order": "none", "formation_energy_with_spin_orbit_eV_per_atom": -0.126, "band_gap_with_spin_orbit_eV": 0.0, "states_at_fermi_level_with_spin_orbit_per_eV_per_atom": 0.42, "dimensions_of_bonding": 3, "is_polar": true, "nearest_neighbours_Å": {"W–Mo": 2.47, "W–W": 2.49, "Mo–Al": 2.76}, "neighbours": {"W1": "6 W (2 at 2.49, 2 at 3.02 and 2 at 3.05 Å), 4 Al at 2.77 Å and 4 Mo (2 at 3.03 and 2 at 3.05 Å)", "W2": "4 Mo (1 at 2.47, 1 at 2.48 and 2 at 3.04 Å), 4 Al (2 at 2.77 and 2 at 2.79 Å) and 6 W (2 at 3.02, 2 at 3.04 and 2 at 3.05 Å)", "Mo": "8 W (2 at 2.47 to 2.48 and 6 at 3.03 to 3.05 Å), 4 Al (1 at 2.76, 1 at 2.77 and 2 at 2.78 Å) and 2 Mo at 3.05 Å", "Al": "4 Mo (1 at 2.76, 1 at 2.77 and 2 at 2.78 Å) and 8 W (6 at 2.77 and 2 at 2.79 Å) [icosahedron]"}, "lowest_mixture_of_other_formulas": [{"formula": "W", "share_of_atoms": 0.5}, {"formula": "Mo3Al8", "space_group": "C2/m", "share_of_atoms": 0.262, "formation_energy_eV_per_atom": -0.372, "structure_is_from": "the Materials Project"}, {"formula": "Mo3Al", "space_group": "Pm-3n", "share_of_atoms": 0.238, "formation_energy_eV_per_atom": -0.257, "structure_is_from": "the Materials Project"}], "energy_above_that_mixture_meV_per_atom": 17}, "notes_on_the_results": {"notes": ["The relaxed crystal is itself among the listed phases, one from OQMD.", "No lower state came from starting with parallel or opposed spins."]}, "run_times": {"relaxation_and_ground_state": ["The learned potential PET-MAD, first guess at the structure, which DFT may not use (8 atoms): 13 s on 4 vCPUs (AMD EPYC).", "Our DFT code, r²SCAN single point, 8 runs (8 atoms): from 10 s (256 k-points, light settings) to 26 s (700 k-points) on 4 vCPUs (AMD EPYC), summing to 2.4 min.", "Our DFT code, r²SCAN single point, 4 runs (16 atoms, 128 k-points, spin-polarised, light settings): 12 to 17 s each on 16 vCPUs (AMD EPYC), summing to 59 s.", "Our DFT code, r²SCAN relaxation (8 atoms, 320 k-points, 6 steps): 10 s on 16 vCPUs (AMD EPYC).", "Our DFT code, r²SCAN single point with band energies (8 atoms, 360 k-points, bands at 301 k-points): 12 s on 16 vCPUs (AMD EPYC).", "Our DFT code, r²SCAN single point with density of states (8 atoms, 128 k-points, 1,024-point k-mesh for the density of states): 23 s on 4 vCPUs (AMD EPYC).", "Our DFT code, r²SCAN+SOC single point with density of states (8 atoms, 128 k-points, 1,024-point k-mesh for the density of states): 25 s on 16 vCPUs (AMD EPYC).", "Together these used 40 vCPU-minutes."]}}